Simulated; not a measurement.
{"formula": "LaMgNi2", "space_group": "P6_3/mmc", "property": "relaxed structure and formation energy", "method": {"name": "r²SCAN", "program": "dft", "known_error": "On alloys and other crystals with few anions or none in our tests, it missed measured formation enthalpies by 0.05 eV per atom and volumes by 1.5% on average. Its competing phases and elements may have used any of our builds. Put on one zero, their energies agreed within 0.13 meV per atom in nine of ten, but about one magnetic run in fifty ended in another state."}, "notes": ["A learned potential took the relaxation's first steps, and DFT finished it. No distortion of lower symmetry was looked for, except any that an order of spins or orbitals brings, so the crystal may be unstable against one.", "The hull is built from a list of measured and predicted phases of these elements, in the same method. Most of those were relaxed by a learned potential and then loosely by DFT, which in a few left the potential's cell as it was.", "In our tests the cohesive energies of 22 transition metals missed by 0.4 eV per atom on average, and a compound carries its elements' errors in proportion.", "The states at the Fermi level are averaged over about 0.1 eV.", "The formation energy is relative to double hcp La, hcp Mg and ferromagnetic fcc Ni."], "values": {"formation_energy_eV_per_atom": -0.174, "energy_above_hull_meV_per_atom": 67, "cohesive_energy_eV_per_atom": 3.91, "band_gap_eV": 0.0, "states_at_fermi_level_per_eV_per_atom": 0.55, "unenhanced_sommerfeld_coefficient_mJ_per_K2_per_mol_of_atoms": 1.29, "density_g_per_cm3": 5.96, "volume_Å3_per_atom": 19.54, "magnetic_order": "none", "dimensions_of_bonding": 3, "is_polar": false, "nearest_neighbours_Å": {"Mg–Ni": 2.57, "La–Ni": 2.74}, "neighbours": {"La": "8 Ni (2 at 2.74 and 6 at 3.18 Å, the nearest two 180° apart) and 6 Mg at 3.45 Å", "Mg": "6 Ni at 2.57 Å and 6 La at 3.45 Å [distorted icosahedron]", "Ni": "3 Mg at 2.57 Å, 3 Ni at 2.67 Å and 4 La (1 at 2.74 and 3 at 3.18 Å)"}, "lowest_mixture_of_other_formulas": [{"formula": "La7Ni16", "space_group": "I-42m", "share_of_atoms": 0.411, "formation_energy_eV_per_atom": -0.278, "structure_is_from": "the Materials Project"}, {"formula": "LaMg2Ni", "space_group": "Cmcm", "share_of_atoms": 0.321, "formation_energy_eV_per_atom": -0.208, "structure_is_from": "the Materials Project"}, {"formula": "LaMg2Ni3", "space_group": "P6/mmm", "share_of_atoms": 0.268, "formation_energy_eV_per_atom": -0.221, "structure_is_by_analogy": true}], "energy_above_that_mixture_meV_per_atom": 67}, "structure": {"cell": {"a": 4.403, "c": 9.311}, "sites": [["La", "2c", "1/3", "2/3", 0.25], ["Mg", "2a", 0, 0, 0], ["Ni", "4f", "1/3", "2/3", 0.544]], "relaxed_in": "r²SCAN", "before_relaxation": {"source": "a calculated one from the Alexandria database", "space_group": "P6_3/mmc", "cell": {"a": 4.424, "c": 9.279}, "sites": [["La", "2c", "1/3", "2/3", 0.25], ["Mg", "2a", 0, 0, 0], ["Ni", "4f", "1/3", "2/3", 0.5526]]}}, "notes_on_the_results": {"notes": ["Another structure of this formula, one from Alexandria in space group Pnma, lies 31 meV per atom below the crystal. That structure has a formation energy of −0.205 eV per atom and 19.5 Å³ per atom, and is listed with 16 atoms in its primitive cell. On its own mesh of k-points, that structure's gap is zero in r²SCAN.", "No lower state came from starting with parallel or opposed spins."]}, "run_times": {"relaxation_and_ground_state": ["The learned potential PET-OMat, first guess at the structure, which DFT may not use (8 atoms): 7 s on 4 vCPUs (Intel Xeon).", "r²SCAN single point, 9 runs (8 atoms): from 10 s (256 k-points, light settings) to 33 s (256 k-points, spin-polarised, light settings) on 4 vCPUs (Intel Xeon), summing to 3.0 min.", "r²SCAN single point, 2 runs (16 atoms, 128 k-points, spin-polarised, light settings): 10 to 20 s each on 16 vCPUs (Intel Xeon).", "r²SCAN relaxation (8 atoms, 324 k-points, 6 steps): 23 s on 4 vCPUs (Intel Xeon).", "r²SCAN single point with band energies (8 atoms, 405 k-points, bands at 128 k-points): 26 s on 4 vCPUs (Intel Xeon).", "Together these used 24 vCPU-minutes."]}}